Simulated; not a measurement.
{"compound": "Gd(C11H20NO2)3", "formula": "C33H60GdN3O6", "g_per_mol": 752.1, "ligands_with_charges_guessed_from_their_bond_lengths": {"C11H20NO2": "COCCN=C(C)C=C([O-])C(C)(C)C, bound 1 by 1 N and 1 O, 2 by 1 N and 2 O"}, "crystal": "The start is a measured structure (at 153 K, Nikki L. Edleman et al., 2002, doi:10.1021/ic020299h; COD 4318576). As it's used here, it's in P2_1/c and is made of molecules, with 4 C33H60GdN3O6 in a primitive cell.", "method": "Plane-wave PAW DFT in VASP 6.6.1, at 520 eV, without spin–orbit coupling. rev-vdW-DF2 relaxed the crystal, with its cell and in its starting symmetry unless a mode at Γ proved clearly unstable, and the free molecule. r²SCAN-D4, r²SCAN+rVV10 and, in all but the dearest crystals, PBE0-D4 are single points on those structures. The compound is taken to stay this crystal and to evaporate whole: melting, other crystal forms, the loss of a ligand and decomposition weren't calculated, so a value doesn't show that it can be sublimed. Each molecule is in a cube that keeps it over 9 Å from its images, with a dipole correction. The crystal's k-mesh is 2×2×1 for its energies, in a primitive cell of 10.5×14.0×25.0 Å, and repeats over at least 10.5 Å for its relaxation. This crystal has no PBE0-D4, as it would probably have taken over 10 hours on the one machine of 32 CPUs that a run has. No larger or smaller molecule was tried in the vapour. Its vibrations weren't calculated, so it has no vapour pressure, and the crystal's stability is untested.", "known_errors": ["In a check against measurements, rev-vdW-DF2 met our marks for enthalpies and temperatures, but missed our mark for changes between like compounds. They're mostly halides, carbonyls, cyclopentadienyls and β-diketonates, with no amide or alkoxide. Some vibrations, single points and gases' shapes were redone after its first scores.", "On 69 measured crystals the enthalpy's mean error was 13% in rev-vdW-DF2, 13% in r²SCAN-D4, 19% in r²SCAN+rVV10 and 11% in PBE0-D4, with biases of +8%, +3%, +17% and +3%. Part of that is the measurements', as two of one compound differ by 13% on average, in the 39 that have several. In rev-vdW-DF2 the change between 92 like pairs was off by 14 kJ/mol (81% of its mean size), with the right sign in 40 of the 53 changes of 10 kJ/mol or more.", "On 29, the kelvins at which a measured pressure is reached were off by 8%, 12%, 8% and 12%, in that order of methods, and the pressures by a mean 1.0, 1.6, 1.0 and 1.7 powers of ten. For the 16 metal-organics, hypothetical packings included, log10 of the calculated pressure over the measured one averaged +1.2, +1.9, +0.1 and +2.4, and 9 M(acac)3's entropies of sublimation were 12 to 20% too high, which r²SCAN+rVV10's high enthalpies offset.", "Hypothetical packings were off by 24% in 25 enthalpies and 15% in 6 temperatures, in rev-vdW-DF2. The worst temperature, ZrBr4's, was off by -44%.", "A second DFT program, our DFT code, repeated 44 early crystals' static energies on the same structures. It differed by a mean 1.5% in r²SCAN+rVV10, but was always lower in rev-vdW-DF2: by 4 to 7% for compounds with carbon, and by up to 18% for halides.", "In small crystals, 680 eV (six tested) or finer grids (five) moved the static energies by 0.6% at most. Another 3 Å on the least vacuum and the mesh's least repeat (eleven) moved them by up to 0.3%, or 2% in SbI3. A larger cell for the vibrations moved six crystals' entropies by up to 1.6%, and their lowest optical modes by up to 7%, but in 39 whose first cell had forces of over 0.04 eV/Å it moved the entropy by up to 6%, and in 17 of those a low mode by 10 to 58%. ", "For a random 30 early molecules of over 35 atoms, a longer search of the gas's shapes, from another seed, gained at most 0.6 kJ/mol (0.3% of the static energy). "], "spin": {"net_unpaired_electrons": "0", "about": "No other spin of the crystal's own molecule was calculated. The 4f shell of Gd is held in the core, and isn't counted."}, "sublimation": [{"change": "Gd(C11H20NO2)3, crystal → Gd(C11H20NO2)3, gas", "static_energy_kJ_per_mol": {"rev-vdW-DF2": 181.0, "r²SCAN-D4": 157.3, "r²SCAN+rVV10": 187.5, "range": "30.2 kJ/mol, 17% of their mean size"}, "enthalpy_at_298_K_kJ_per_mol_guessed_as_2RT_less": {"rev-vdW-DF2": 176.0, "r²SCAN-D4": 152.3, "r²SCAN+rVV10": 182.5, "range": "30.2 kJ/mol, 18% of their mean size"}}], "parts_of_the_first_static_energy_kJ_per_mol": {"parting_the_rigid_molecules_in_rev-vdW-DF2": 191.4, "their_relaxing_in_the_gas_in_rev-vdW-DF2": -10.4, "the_D4_term_of_r²SCAN-D4": 115.4}, "in_rev-vdW-DF2": {"mean_bonds_Å": {"measured": {"Gd–O": 2.42, "Gd–N": 2.542}, "relaxed_crystal": {"Gd–O": 2.423, "Gd–N": 2.523}, "gas": {"Gd–O": 2.41, "Gd–N": 2.516}}, "crystal": {"density_g_per_cm3": 1.387, "short_contacts_between_molecules_Å": {"O···H": 2.29, "C···H": 2.7, "C···C": 3.3}, "space_group": "P2_1/c", "hall_symbol": "-P 2ybc", "cell_Å_and_degrees": [10.544, 24.972, 13.956, 90.0, 101.408, 90.0], "fractional_sites": "Gd 0.8936 0.6367 0.7646; O 0.9455 0.6083 0.1081; O 0.0413 0.7046 0.7946; O 0.8201 0.6239 0.6003; O 0.7143 0.6031 0.8055; O 0.8287 0.6962 0.9145; O 0.0797 0.6086 0.6852; N 0.0478 0.6093 0.9195; N 0.7437 0.7132 0.7033; N 0.9055 0.5364 0.7471; C 0.2156 0.6760 0.9192; C 0.6259 0.6734 0.5536; C 0.6883 0.5115 0.7627; C 0.1621 0.6298 0.9574; C 0.6466 0.7139 0.6276; C 0.8123 0.5005 0.7399; C 0.1568 0.7106 0.8455; C 0.7106 0.6323 0.5418; C 0.6463 0.5597 0.7955; C 0.8453 0.6291 0.1518; C 0.2465 0.6060 0.0486; C 0.5480 0.7591 0.6110; C 0.8305 0.4433 0.7078; C 0.9252 0.7243 0.9837; C 0.1099 0.6433 0.6108; C 0.3720 0.7505 0.8245; C 0.1673 0.7874 0.7279; C 0.2205 0.8025 0.9084; C 0.7910 0.5963 0.3980; C 0.6723 0.5365 0.4953; C 0.5523 0.6062 0.3837; C 0.5293 0.5918 0.9234; C 0.4334 0.6038 0.7447; C 0.4375 0.5132 0.8226; C 0.8933 0.5785 0.0215; C 0.0012 0.5637 0.9686; C 0.7536 0.7554 0.7766; C 0.0335 0.5199 0.7335; C 0.7251 0.7316 0.8708; C 0.0769 0.5534 0.6553; C 0.2294 0.7622 0.8262; C 0.6795 0.5935 0.4543; C 0.5119 0.5659 0.8214; H 0.3125 0.6868 0.9575; H 0.5374 0.6774 0.4989; H 0.6218 0.4777 0.7552; H 0.8912 0.6484 0.2206; H 0.7802 0.5967 0.1677; H 0.7866 0.6589 0.1034; H 0.1936 0.6050 0.1090; H 0.3350 0.6297 0.0716; H 0.2755 0.5644 0.0366; H 0.5085 0.7681 0.6764; H 0.5915 0.7964 0.5896; H 0.4667 0.7485 0.5520; H 0.8609 0.4423 0.6365; H 0.7394 0.4211 0.7001; H 0.9048 0.4222 0.7612; H 0.9700 0.7566 0.9476; H 0.8809 0.7418 0.0421; H 0.9991 0.6949 0.0148; H 0.2069 0.6337 0.5969; H 0.1081 0.6844 0.6382; H 0.0364 0.6389 0.5430; H 0.4190 0.7875 0.8060; H 0.3799 0.7199 0.7690; H 0.4270 0.7361 0.8950; H 0.0628 0.7935 0.7218; H 0.1812 0.7624 0.6657; H 0.2126 0.8265 0.7202; H 0.1190 0.8141 0.9061; H 0.2755 0.8392 0.8997; H 0.2591 0.7853 0.9811; H 0.8011 0.6370 0.3700; H 0.7723 0.5686 0.3352; H 0.8834 0.5851 0.4456; H 0.7643 0.5260 0.5438; H 0.6518 0.5072 0.4350; H 0.5952 0.5335 0.5381; H 0.5536 0.6466 0.3522; H 0.5371 0.5774 0.3228; H 0.4687 0.6033 0.4200; H 0.5853 0.6291 0.9263; H 0.5808 0.5645 0.9803; H 0.4339 0.6009 0.9400; H 0.4163 0.5852 0.6715; H 0.4872 0.6412 0.7406; H 0.3394 0.6134 0.7640; H 0.3452 0.5211 0.8463; H 0.4137 0.4948 0.7495; H 0.4924 0.4838 0.8737; H 0.8467 0.5414 0.0421; H 0.8190 0.6026 0.9734; H 0.9594 0.5343 0.9121; H 0.0783 0.5431 0.0204; H 0.6893 0.7900 0.7541; H 0.8541 0.7706 0.7918; H 0.1034 0.5265 0.8032; H 0.0407 0.4773 0.7141; H 0.7124 0.7631 0.9239; H 0.6368 0.7069 0.8542; H 0.1749 0.5415 0.6460; H 0.0084 0.5491 0.5845"}, "gas": {"Gd(C11H20NO2)3": {"search": "The learned potential OrbMol-v2 relaxed 40 shaken starts, with any groups turned, and no other isomer tried. DFT relaxed the shape that it has in the crystal's start, and the potential's lowest. The first ended lower, by 0.7 kJ/mol.", "ligand_atoms_at_bonding_distance": "Gd has 3 N and 5 O", "dipole_D": 0.62, "structure_Å": "Gd -0.105 0.220 -0.031; O -2.274 -3.779 -1.801; O -1.407 1.302 -1.572; O 1.063 1.678 1.298; O 1.285 -1.527 0.255; O 0.158 -1.087 -2.370; O -1.726 1.679 1.245; N -2.154 -1.230 -0.267; N 1.804 1.103 -1.398; N -0.526 -0.646 2.297; C -3.586 0.372 -1.402; C 3.241 1.883 0.392; C 1.412 -2.075 2.558; C -3.342 -0.857 -0.710; C 2.972 1.544 -0.968; C 0.231 -1.426 3.040; C -2.669 1.321 -1.846; C 2.317 1.967 1.427; C 1.871 -2.116 1.246; C -1.708 -4.630 -2.784; C -4.565 -1.745 -0.550; C 4.150 1.734 -1.912; C -0.106 -1.716 4.494; C -0.910 -1.074 -3.331; C -1.690 3.091 0.996; C -4.248 3.293 -2.047; C -2.001 3.388 -3.148; C -3.759 1.866 -4.058; C 1.961 3.760 3.121; C 2.319 1.381 3.849; C 4.235 2.729 2.975; C 2.740 -3.932 -0.216; C 4.135 -1.891 0.258; C 3.807 -3.628 2.029; C -1.366 -3.544 -0.720; C -1.993 -2.581 0.278; C 1.639 0.788 -2.812; C -1.767 -0.108 2.837; C 1.417 -0.713 -2.963; C -1.823 1.395 2.649; C -3.166 2.465 -2.767; C 2.733 2.459 2.830; C 3.138 -2.902 0.858; H -4.623 0.530 -1.702; H 4.267 2.170 0.608; H 1.973 -2.634 3.303; H -2.444 -4.735 -3.593; H -1.480 -5.631 -2.367; H -0.771 -4.203 -3.194; H -4.420 -2.703 -1.071; H -5.457 -1.253 -0.955; H -4.757 -1.974 0.512; H 4.405 0.799 -2.436; H 3.933 2.493 -2.680; H 5.036 2.063 -1.356; H -0.194 -0.787 5.082; H 0.673 -2.335 4.954; H -1.063 -2.255 4.585; H -1.027 -0.074 -3.782; H -0.698 -1.814 -4.124; H -1.826 -1.348 -2.799; H -2.637 3.553 1.326; H -1.563 3.221 -0.084; H -0.838 3.548 1.526; H -4.585 4.117 -2.697; H -3.857 3.732 -1.116; H -5.125 2.682 -1.789; H -1.214 2.838 -3.685; H -1.534 3.846 -2.264; H -2.370 4.195 -3.802; H -3.010 1.254 -4.587; H -4.078 2.674 -4.738; H -4.629 1.227 -3.850; H 2.232 4.550 2.401; H 2.196 4.123 4.135; H 0.877 3.590 3.056; H 1.243 1.173 3.772; H 2.547 1.720 4.873; H 2.856 0.436 3.664; H 4.575 3.531 2.302; H 4.451 3.047 4.008; H 4.830 1.825 2.771; H 2.249 -3.436 -1.066; H 2.040 -4.678 0.196; H 3.633 -4.464 -0.582; H 4.435 -1.140 1.007; H 3.681 -1.354 -0.587; H 5.040 -2.414 -0.094; H 4.703 -4.159 1.668; H 4.130 -2.926 2.813; H 3.137 -4.375 2.483; H -1.140 -4.503 -0.205; H -0.418 -3.124 -1.107; H -1.297 -2.528 1.131; H -2.935 -3.019 0.651; H 2.486 1.092 -3.449; H 0.742 1.315 -3.187; H -2.618 -0.556 2.286; H -1.927 -0.314 3.909; H 1.429 -1.020 -4.025; H 2.194 -1.269 -2.415; H -2.779 1.802 3.033; H -0.980 1.885 3.172"}}}, "run_times": ["r²SCAN single point on a molecule, to choose its spin, in VASP (103 atoms): 114 s on 32 vCPUs (AMD EPYC).", "rev-vdW-DF2 relaxation of a crystal and its cell in VASP (412 atoms): 7,290 s on 32 vCPUs (AMD EPYC).", "single points on a crystal, up to r²SCAN+rVV10, in VASP (412 atoms): 3,978 s on 32 vCPUs (AMD EPYC).", "rev-vdW-DF2 single point on a molecule in its crystal's shape, in VASP (103 atoms): 233 s on 32 vCPUs (AMD EPYC).", "a search of a molecule's shapes, with the learned potential OrbMol-v2 (103 atoms): 679 s on 8 vCPUs (AMD EPYC).", "rev-vdW-DF2 relaxation of a molecule in VASP, 2 runs (103 atoms): 1,755 to 3,126 s each on 32 vCPUs (AMD EPYC, Intel Xeon).", "single points on a molecule, up to r²SCAN+rVV10, in VASP (103 atoms): 724 s on 32 vCPUs (AMD EPYC).", "single points on a molecule, up to PBE0, in VASP (103 atoms): 2,600 s on 32 vCPUs (AMD EPYC)."]}